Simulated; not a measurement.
{"formula": "Cs2SrI4", "space_group": "C2/m", "property": "refractive index and optical absorption", "method": {"name": "r²SCAN+rVV10 by independent particles, moved to HSE06's gap, without excitons, local fields, phonons or spin–orbit coupling", "program": "dft", "known_error": "In our tests on 54 crystals with direct gaps over 1.2 eV, it missed the refractive index measured below the gap by 3% on average, while Abbe numbers were about a quarter too high, and absorption near the edge was often only half the measured."}, "notes": ["If p, d or f levels of I form a band edge, spin–orbit coupling mixes them, which can brighten a weak or forbidden transition, though not one that parity forbids, and can shrink the spread between polarisations.", "The onsets rest on HSE06's gap, which is too narrow in such halides, and leave out excitons, which lower a real edge and so take back part of that error. In our tests on five, that gap lay from 1.5 eV under the measured edge of absorption to 0.3 above it.", "Coordinates of k are in the reciprocal axes of the conventional cell.", "The remaining notes are on the crystal's structure and ground state.", "The gap of a halide in r²SCAN+rVV10 is typically 25 to 35% too narrow, by our tests.", "With spin–orbit coupling a gap in r²SCAN+rVV10 is usually too narrow, so it needn't be nearer the real one than the gap without."], "caution": "Some of these results are doubtful; see the notes after them.", "structure": {"cell": {"a": 14.782, "b": 4.915, "c": 10.254, "beta": 115.59}, "sites": [["Cs", "4i", 0.3458, 0, 0.3309], ["Sr", "2a", 0, 0, 0], ["I", "4i", 0.0655, 0, 0.3467], ["I", "4i", 0.3406, 0, 0.9442]], "relaxed_in": "r²SCAN+rVV10", "starting_structure": "a calculated one from the Alexandria database"}, "values": {"refractive_index_at_long_wavelengths": 1.82, "electronic_permittivity": 3.33, "refractive_index_at_589_nm": 1.87, "refractive_index_at_589_nm_by_polarisation": {"at 11° from a": 1.86, "along b": 1.87, "at 36° from c": 1.88}, "birefringence_at_long_wavelengths": 0.02, "birefringence_at_589_nm": 0.022, "abbe_number": 26, "onset_of_direct_absorption_at_1_per_μm_eV": 4.85, "onset_above_band_gap_eV": 0.37, "onset_of_direct_absorption_at_10_per_μm_eV": 5.5, "direct_absorption_at_589_nm_per_μm": 0, "efficiency_of_an_ideal_solar_cell_0.5_μm_thick_by_direct_absorption_percent": 0.0}, "ground_state": {"method": "r²SCAN+rVV10", "program": "dft", "energy_above_hull_meV_per_atom": 13, "magnetic_order": "none"}, "notes_on_the_results": {"notes": ["Every transition is moved up by 0.44 eV, which makes the least direct gap 4.69 eV, as in HSE06. The band gap in HSE06 is 4.48 eV, and without phonons nothing is absorbed between the two.", "The transition across r²SCAN+rVV10's least direct gap, at a point near k = (0.86, 0, 0.14), is weak: its Kane energy 2|p|²/m is 0.03 eV, as a mean over polarisations. The first transition at that point whose mean Kane energy is 1 eV or more lies 0.76 eV higher.", "Some polarisation reaches 1 per μm at 4.73 eV, and at 5.15 eV all of them do, a spread of 0.42 eV. The first polarisation lies at 32° from a and the last at 45° from c, 78° apart.", "Up to 12 eV, the mean ε₂, smoothed by 0.1 eV, has a peak of 6.3 at 6.6 eV.", "Spin–orbit coupling, which is left out, narrows the least direct gap by 0.25 eV, and may move the onsets by as much."]}, "run_times": {"this_property": ["HSE06 single point with band energies (7 atoms, 24 k-points, bands at 4 k-points): 30 s on 16 vCPUs (Intel Xeon).", "r²SCAN+rVV10 single point with independent-particle optics (7 atoms, 54 k-points, 108 bands, k·p interpolation between the k-points): 87 s on 4 vCPUs (Intel Xeon).", "r²SCAN+rVV10 single point with independent-particle optics (7 atoms, 54 k-points, 1 k-point for the optics, 30 empty bands): 47 s on 4 vCPUs (Intel Xeon).", "Together these used 17 vCPU-minutes."]}}